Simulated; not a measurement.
{"formula": "Co3In2O8", "space_group": "C2/m", "property": "lattice thermal conductivity", "of": {"temperature_K": 300}, "method": {"name": "harmonic phonons by finite displacements in r²SCAN+U", "program": "Our DFT code for the forces and phonopy 4.13 for the interpolation, with our own scripts for the force constants and sums", "known_error": "In our tests of r²SCAN, 11 of 136 crystals with a measured structure had an imaginary mode, and in 7 crystals whose lowest mode was at 20i to 73i cm⁻¹, VASP's lay within 9 cm⁻¹ of it."}, "notes": ["The electrons are smeared by 0.15 eV, which weakens any anomaly that comes from the Fermi surface.", "r²SCAN can invent an imaginary mode in a magnetic metal: in our test it gave a stable ferromagnet (hcp Co) a large one, in two programs.", "The k-points can move a metal's low modes far: in our tests a denser mesh raised one by half in one metal, and made a large imaginary one real in another.", "The spectrum is that of this magnetic state, and weak moments that the real metal lacks could hide an instability.", "Wavevectors q are in the reciprocal axes of the conventional cell.", "The remaining notes are on the crystal's structure and ground state.", "r²SCAN+U can choose the wrong magnetic order, or give one to a crystal that really has none."], "caution": "Some of these results are doubtful; see the notes after them.", "structure": {"cell": {"a": 10.403, "b": 5.724, "c": 4.837, "beta": 109.92}, "sites": [["Co", "2a", 0, 0, 0], ["Co", "4h", 0, 0.2546, 0.5], ["In", "4i", 0.277, 0, 0.8354], ["O", "4i", 0.1006, 0, 0.4116], ["O", "4i", 0.3966, 0, 0.5608], ["O", "8j", 0.1117, 0.2224, 0.8975]], "relaxed_in": "r²SCAN+U (U = 2.3 eV on Co)", "starting_structure": "a calculated one from the Alexandria database"}, "values": {"conductivity_W_per_m_K": null}, "ground_state": {"method": "r²SCAN+U", "program": "our DFT code", "energy_above_hull_meV_per_atom": 55, "magnetic_order": "ferromagnetic", "kind_of_order_is_decided_in_this_method": false}, "notes_on_the_results": {"notes": ["No conductivity was calculated, since the Boltzmann equation needs every phonon to be real.", "The imaginary modes weren't calculated again with more k-points, although too few can make one where the bands are steep.", "There are imaginary modes at 4 of the 6 wavevectors that were calculated. The lowest calculated mode is 462i cm⁻¹ at the zone-boundary point q = (1, 0, 0). It has 89% of its kinetic energy on O, and moves the atoms mostly along a. O moves furthest. So the crystal, as calculated, would distort at 0 K. But the noise in the force constants is put at 0.39 eV/Å², far above the usual. With a Hubbard U that can mean that the slightest shifts rearrange the electrons, so that the forces aren't proportional to them. The size of that frequency then means little.", "With a Hubbard U, so large an imaginary mode, beside unusually noisy force constants, may mean that the electrons' calculated state is itself unstable, or nearly so, to an order of charges or orbitals that its cell or symmetry leaves out. It then doesn't show that the real crystal distorts. So none of its frequencies counts as a value.", "The remaining notes are on the crystal's structure and ground state.", "Another structure of this formula, one from Alexandria in space group C2/m, which starts out like the crystal and relaxes to a lower minimum, lies 9 meV per atom below the crystal.", "The crystal comes out as a metal with its U, which suits insulators: a U favours moments, and an order of charges or orbitals that would open a gap can be missed."]}, "run_times": {"this_property": ["Our DFT code, r²SCAN+U single point, 106 runs (spin-polarised): from 39 s (13 atoms, 384 k-points) to 6.5 min (26 atoms, 192 k-points) on 16 vCPUs, summing to 6.1 h.", "phonopy, phonon spectrum and thermal properties from given force constants (13 atoms): 3 s on 4 vCPUs (AMD EPYC).", "phonopy, phonon density of states from given force constants (13 atoms): 2 s on 4 vCPUs (AMD EPYC).", "Together these used 98 vCPU-hours."]}}